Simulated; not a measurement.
{"formula": "Na2DyYS4", "space_group": "P2/m", "property": "band gap", "method": {"name": "HSE06, without phonons or spin–orbit coupling", "program": "our DFT code", "known_error": "In our tests on six semiconductors with 4f electrons in the core, HSE06's gap was narrower than the measured one, mostly an edge of absorption, by 0.35 eV on average and by up to 0.6."}, "notes": ["Real 4f levels can lie within the gap, and absorb light below it.", "Coordinates of k are in the reciprocal axes of the conventional cell.", "The remaining notes are on the crystal's structure and ground state.", "Dy is calculated as trivalent, with its 4f electrons held in the core, so their moment and levels are left out. Its PAW file is pslibrary's, regenerated with an added f projector that was set by agreement with VASP."], "values": {"band_gap_eV": 3.23, "gap_type": "direct", "valence_top_at": "Γ", "conduction_bottom_at": "Γ", "least_direct_gap_eV": 3.23}, "structure": {"cell": {"a": 6.881, "b": 3.973, "c": 7.002, "beta": 109.12}, "sites": [["Na", "1a", 0, 0, 0], ["Na", "1e", 0.5, 0.5, 0], ["Dy", "1f", 0, 0.5, 0.5], ["Y", "1g", 0.5, 0, 0.5], ["S", "2m", 0.2424, 0, 0.7283], ["S", "2n", 0.2569, 0.5, 0.2716]], "relaxed_in": "r²SCAN", "starting_structure": "a calculated one from the Alexandria database"}, "ground_state": {"method": "r²SCAN", "program": "our DFT code", "energy_above_hull_meV_per_atom": 0, "band_gap_eV": 2.68, "magnetic_order_without_4f_moments": "none"}, "notes_on_the_results": {"notes": ["The conduction bands are as low at the zone-boundary point k = (0.5, 0.5, −0.5), to within 0.01 eV."]}, "run_times": {"this_property": ["Our DFT code, HSE06 single point with band energies (8 atoms, 54 k-points, bands at 5 k-points): 57 s on 16 vCPUs (Intel Xeon)."]}}